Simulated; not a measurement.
{"step": "MoBr4* → MoBr3* + Br*", "covered_by": "Cl*, 10 in the cell, or 7.4 a nm²", "face": "Mo₃Si(110)", "about": "Part of a network of reactions for the thermal atomic layer deposition of Mo3Si on itself. The slab was cut from the crystal at rev-vdW-DF2's lattice (a = 4.891 Å), and is 6.7 Å thick, with its lowest 44% of atoms held and Si outermost. In rev-vdW-DF2 it had the lowest surface energy of 15 endings of 5 low-index faces that aren't polar, each in its smallest cell, at chemical potentials midway between those of the film's equilibria with its two neighbouring solids. In rev-vdW-DF2's tests of this slab with Cl, CO and an adatom, a finer k-mesh than the energies' moved an energy of adsorption by up to 0.008 eV (0.5%), a wider cell (where the site was the same) by 0.005 eV (0.3%), and more held layers by 0.05 eV (3.1%), where the percentages are of those energies' mean size.", "method": "Plane-wave PAW DFT in our DFT code. rev-vdW-DF2 made the structures and vibrations, from starts that learned potentials proposed, and r²SCAN+rVV10, optB88-vdW and RPBE are single points on those structures. optB88-vdW is close kin to rev-vdW-DF2, so their agreement shows little. RPBE has no dispersion, so it binds large fragments too weakly, to the slab and to each other. A star marks what is adsorbed. Energies are electronic, with no zero-point energy unless they say so. PET-MAD ran with D3 dispersion. The slab is Mo48Si24, with its lowest 32 atoms held, in a cell of 1.35 nm² by 25 Å, with a dipole correction. Its k-mesh is 2×2 shifted for structures and 3×3 shifted for energies, which are extrapolated from a Gaussian smearing of 0.2 eV. Each energy had a search for lower electronic states. rev-vdW-DF2's also tested for a magnet, and the other methods have spin only where it found one. In a bond or a structure the slab's atoms are marked (s) and the layer's (l), and z is from the slab's highest atom under the layer alone. Atoms count as bonded within 1.22 times the sum of their covalent radii plus 0.1 Å, and hollows of different stacking aren't told apart. Wavenumbers are with the slab held still, so by the reduced mass the stretch of a bond to one of its atoms is too low, by up to about half where that atom is much the lighter. The layer is held still too, so the stretch of a heavy atom's bond to one of its light atoms can be several times too low. The layer's copies are spectators, and whatever the equation names is added to them. Every structure has that same count, which stay whole on the slab but are arranged anew, and its energy is taken against the layer alone, as its own search arranged it, which needn't be the lowest way. What is added can squeeze the spectators into the rest of a small cell, which can cost more than on a wide face at this coverage. Only a metal atom that is added, bare or in a complex, may bond to spectators, and not if one of its ligands is their like. Any other bond to one counts as another species, and so as another step. Whether such a layer would form, or last at a process's temperature, isn't tested here. Each reactant and product is at its lowest found, in a cell of its own with the whole layer. But MoBr4* was sought by landing the free molecule, so a lower form may lie behind a barrier. A path may pass through such a form, and the values still count from the given one.", "the_layer_alone_in_rev-vdW-DF2": {"copies_by_their_bonds": {"Cl to 1 Mo and 1 Si": 6, "Cl to 1 Mo": 2, "Cl to 1 Si": 2}}, "search": "The learned potential PET-MAD began 18 scans and 40 guesses with the bonds half made, tried tops in 64 further arrangements of the spectators, and refined the lowest. A further search put DFT's top on the clean face among the spectators. DFT tried only the lowest few paths, and a lower one may exist. Moves between sites, of the spectators too, are taken to be faster than the step.", "known_errors": ["Against 15 barriers of small molecules on Ru, Rh, Ir and NiAl, derived from measurements (three are those of functionals that match molecular beams, one of them RPBE), the mean absolute error was 0.41 eV (46% of the mean size) in rev-vdW-DF2, 0.50 (55%) in r²SCAN+rVV10, 0.35 (39%) in optB88-vdW and 0.16 (18%) in RPBE. On average rev-vdW-DF2 put the 7 from the gas 0.56 eV (77%) too low, the 5 splittings on the surface 0.29 eV (31%) too low and the 3 recombinations 0.28 eV (22%) too high. In rev-vdW-DF2, 29 differences between them of over 0.2 eV (0.87 on average) were 58% off, and 86% had the right sign. So rev-vdW-DF2 missed our pass mark (0.2 eV and 25%, with differences under 50% off and 85% right in sign). RPBE met it. Trends between faces are barely tested. No measured case had a halogen, a precursor or a large ligand, or was on Mo or a silicide.", "In all 26 whole reactions that were checked against tabulated enthalpies (of metal halides, carbonyls and RuO₄), all four methods put the way from the gaseous precursor to the film too far uphill, by a mean 1.6 to 1.9 eV a molecule (47% to 57% of the mean size). Their spread doesn't show this error, and how it's shared among the steps is unknown.", "That check is of clean faces. Among spectators only two values were checked, water's binding among O on Ru and CO's barrier to burning among O on Rh (with 0.44 of a layer, against the measured 0.5), and the mean absolute error was 0.18 eV (20% of the mean size) in rev-vdW-DF2, 0.33 (37%) in r²SCAN+rVV10, 0.18 (21%) in optB88-vdW and 0.27 (30%) in RPBE. These are too few for a pass.", "A lower arrangement may exist. A fragment that is no step's reactant has seldom had such a start.", "Of 161 random states and tops on covered faces, a search twice as long from another seed found one lower by over 0.1 eV for 29 (18%), by 1.12 eV at most, and only a higher one for 25. It found one for 1 of the 2 that had none.", "In 14 random cases with no spin in the narrower cells, VASP's r²SCAN+rVV10 gave the saddles' heights over their two ends within 0.008 eV of this program's on average (1.0% of their mean size), and 0.04 eV at worst."], "outcome": "The top is a saddle that was converged on DFT's forces, with a negative curvature along its mode. DFT relaxations from its two sides gave the structures before and after it. Those could stop at 0.05 eV/Å, so either may be a shelf and no true minimum.", "top_above_the_reactants_eV": {"covered": {"rev-vdW-DF2": 0.36, "r²SCAN+rVV10": 0.24, "optB88-vdW": 0.36, "RPBE": 0.21, "range": "0.15 eV, 51% of their mean size (0.12 eV without RPBE)"}, "clean": {"rev-vdW-DF2": 0.17, "r²SCAN+rVV10": 0.17, "optB88-vdW": 0.23, "RPBE": 0.31}}, "top_above_the_free_molecule_eV": {"covered": {"rev-vdW-DF2": -0.55, "r²SCAN+rVV10": -0.64, "optB88-vdW": -0.66, "RPBE": 0.85, "range": "1.51 eV, 224% of their mean size (0.11 eV without RPBE)", "signs": "differ, but only by RPBE's"}, "clean": {"rev-vdW-DF2": -3.44, "r²SCAN+rVV10": -3.16, "optB88-vdW": -3.29, "RPBE": -1.42}}, "rise_of_the_top_from_the_clean_face_eV": {"rev-vdW-DF2": 2.88, "r²SCAN+rVV10": 2.52, "optB88-vdW": 2.63, "RPBE": 2.27, "range": "0.61 eV, 24% of their mean size (0.36 eV without RPBE)", "signs": "agree"}, "rates": {"about": "By transition-state theory, at kT/h over the highest in free energy of the top and the two sides, with no tunnelling, diffusion or count of equivalent paths. Where two fragments meet, a constant is per site, and is to be multiplied by both coverages. The adsorbate's atoms vibrate harmonically on a rigid slab, with imaginary modes and those under 50 cm⁻¹ raised to that, which understates the entropy of what is loosely bound. They leave out the layer's own vibrations and the entropy of its arrangements. The products apart have no energy here, so no rise to them is counted.", "°C": [200, 300, 400], "forward": {"rev-vdW-DF2_zero_point_change_to_the_top_eV": 0.0, "rev-vdW-DF2_prefactor_over_the_top_at_300_°C_per_s": "2.1e+12", "log10_rate_constant_per_s": {"rev-vdW-DF2": [8.5, 9.2, 9.6], "r²SCAN+rVV10": [9.8, 10.3, 10.6], "optB88-vdW": [8.5, 9.1, 9.6], "RPBE": [10.1, 10.5, 10.7], "range": [1.6, 1.4, 1.1], "range_without_RPBE": [1.3, 1.2, 1.0]}}, "from_the_gas": {"about": "Of an ideal gas that is trapped at every collision, and then either leaves or takes this step, on 15 sites a nm². It assumes a free way to where the path begins, which may be a ready hole in the layer, so the real chance may be orders of magnitude lower.", "collisions_per_site_and_s_at_10_Pa": [4000.0, 3600.0, 3300.0], "log10_chance_per_collision_if_the_way_in_is_free": {"rev-vdW-DF2": [-1.0, -1.7, -2.3], "r²SCAN+rVV10": [-0.3, -1.0, -1.7], "optB88-vdW": [-0.2, -0.8, -1.5], "RPBE": [-15.9, -14.1, -12.8], "range": [15.7, 13.3, 11.3], "range_without_RPBE": [0.8, 0.9, 0.8]}}}, "in_rev-vdW-DF2": {"apart": {"MoBr4*": "Br to 1 Mo; Mo to a spectator's Cl (×2)"}, "along_the_path": {"before": {"eV_against_the_top_on_the_structures_mesh": -0.37, "parting_Mo1–Br2_Å": 2.66, "bonded": "Br to 1 Mo; Mo to a spectator's Cl (×2)"}, "top": {"eV_against_the_top_on_the_structures_mesh": 0.0, "parting_Mo1–Br2_Å": 3.93, "bonded": "Br to 1 Mo and 1 Si; Mo to a spectator's Cl (×2)"}, "after": {"eV_against_the_top_on_the_structures_mesh": -0.22, "parting_Mo1–Br2_Å": 4.66, "bonded": "Br to 1 Mo and 1 Si; Mo to a spectator's Cl (×3)"}}, "at_the_top": {"bonds_to_the_slab_Å": {"Br2–Si(s)": [2.34], "Br2–Mo(s)": [2.78]}, "own_bonds_Å": {"Mo1–Br3": 2.4, "Mo1–Br4": 2.43, "Mo1–Br5": 2.4}, "bader_charge_e": 0.01, "bader_charges_e": {"Mo1": 1.53, "Br2": -0.51, "Br3": -0.33, "Br4": -0.37, "Br5": -0.31}, "work_function_eV": {"the_layer_alone": 5.65, "with_it": 5.68}, "moment_of_the_cell_μB": 1.92, "wavenumbers_cm-1": "13i 36 40 61 65 69 75 77 95 103 139 175 265 280 295", "to_the_nearest_spectators_Å": ["Mo1–Cl(l) 2.38", "Mo1–Cl(l) 2.51", "Br5–Cl(l) 3.47"], "structure_Å": "Mo1 0.00 0.00 3.81; Br2 -1.53 -2.96 1.72; Br3 0.18 -2.21 4.72; Br4 -1.90 0.73 5.14; Br5 1.67 1.30 4.94; Mo(s) -0.24 -3.06 -0.73; Si(s) -2.70 -2.29 -0.19; Cl(l) -1.27 0.43 1.85; Cl(l) 1.78 -0.56 2.13; Cl(l) 1.09 3.16 2.07"}}, "notes": ["MoBr4* is bound differently on the clean face (Mo to 3 Mo and 1 Si; Br to 1 Mo (×2); Br to 1 Si (×2)), so the two faces' values are of unlike states.", "The two faces' tops are bound in unlike ways, so their difference includes a change of path.", "In RPBE the reactant lies above the free molecule at this structure, so barriers and rates from that state mean little there."], "doubts": ["The barrier to getting through the layer from the gas has no estimate here, and may be what limits this step.", "Some of these results are doubtful; see the notes after them."], "notes_on_the_results": {"doubts": ["On PET-MAD 58 of 112 starts of MoBr4* on the clean face broke up, so it may split as it lands. Its state is only the lowest that stayed whole."]}, "run_times": ["a search for a fragment's layers with the learned potential PET-MAD (92 atoms): 3,029 s on 16 vCPUs (AMD EPYC).", "anneals by molecular dynamics, and relaxations with a learned potential, and not DFT (82 atoms): 42 s on one shared H100.", "relaxations with a learned potential, and not DFT (82 atoms): 2 s on one shared H100.", "rev-vdW-DF2 relaxation of a slab in our DFT code, 5 runs (82 atoms): 57 to 89 s each on 16 vCPUs (AMD EPYC).", "rev-vdW-DF2 single point on a slab in our DFT code, with a search for lower electronic states, 4 runs (82 to 87 atoms): 22 to 450 s each on 16 vCPUs (AMD EPYC).", "a search for a fragment's poses with the learned potential PET-MAD (77 atoms): 1,375 s on 16 vCPUs (AMD EPYC).", "a search for a step's saddles with the learned potential PET-MAD, 3 runs (77 to 87 atoms): 624 to 1,229 s each on 16 vCPUs (AMD EPYC).", "a search for a fragment's poses among spectators with the learned potential PET-MAD (87 atoms): 999 s on 16 vCPUs (AMD EPYC).", "rev-vdW-DF2 search for a saddle and its ends in our DFT code, with the learned potential PET-MAD choosing the steps, 3 runs (87 atoms): 1,193 to 2,332 s each on 16 vCPUs (Intel Xeon).", "r²SCAN+rVV10 single point on a slab in our DFT code, with a search for lower electronic states, 2 runs (82 to 87 atoms): 185 to 362 s each on 16 vCPUs (AMD EPYC).", "optB88-vdW single point on a slab in our DFT code, with a search for lower electronic states, 2 runs (82 to 87 atoms): 49 to 488 s each on 16 vCPUs (AMD EPYC, Intel Xeon).", "RPBE single point on a slab in our DFT code, with a search for lower electronic states, 2 runs (82 to 87 atoms): 44 to 257 s each on 16 vCPUs (AMD EPYC).", "rev-vdW-DF2 force constants of an adsorbate by finite differences in our DFT code (87 atoms): 1,242 s on 16 vCPUs (Intel Xeon)."]}